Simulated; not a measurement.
{"subject": "Ge with Bi on 3.12% of the Ge sites (1.4×10²¹ cm⁻³)", "series": ["Dopants on 3.12% of the Ge sites of Ge (1.4×10²¹ cm⁻³)", "Bi in Ge"], "host": {"name": "Ge", "space_group": "Fd-3m", "conventional_vectors_ang": {"a": [5.676, 0.0, 0.0], "b": [0.0, 5.676, 0.0], "c": [0.0, 0.0, 5.676]}, "about": "Its lattice was relaxed beforehand in our DFT code, with r²SCAN. Its conduction edge is taken at L, whose valleys hold nearly all of its electrons, though at this lattice most of these methods put the valley at Γ a little lower.", "conduction_edge_at": "L", "valence_edge_at": "Γ"}, "cell": {"about": "One neutral dopant in a periodic cell with the undoped lattice, so the dopants form an ordered array, all of them substitutional, with no pairs, clusters or compensating defects. It doesn't show whether so much can be dissolved, or how much of it would be active in a real sample. In particular, one neutral dopant can't form a negative DX centre by taking another's electron.", "formula": "Ge31Bi", "nearest_dopants_apart_ang": 9.8, "vectors_ang": [[-5.676, 5.676, 5.676], [5.676, -5.676, 5.676], [5.676, 5.676, -5.676]]}, "structure": {"method": "r²SCAN in VASP 6.6.1 (our patched build), on a k-mesh of 3×3×3, through Γ, with our own optimiser. PBEsol first relaxed 6 starts with no symmetry in a cell of 64 atoms: the dopant on its site, with its neighbours moved out or in, with a bond broken in either of two ways, and shaken. r²SCAN then relaxed the lowest few there, each with the symmetry that it nearly had, and the best once more with no symmetry and a bond stretched. The lowest, and up to three others that might be lower at this concentration, were then relaxed in this cell. A form with less symmetry is taken only if it's lower by about 0.03 eV. In r²SCAN, a dopant whose valence differs from the replaced atom's began with a moment, and unless one is given lost it, or was lower without it. A hybrid's own relaxation, which wasn't run, might trap a carrier that this leaves free.", "site": "Ge site, beside 4 Ge", "point_group": "-43m", "keeps_the_site's_symmetry": true, "dopant's_move_ang": 0.0, "bonds_ang": ["Ge 2.695", "Ge 2.695", "Ge 2.695", "Ge 2.695"], "the_replaced_atom's_bonds_ang": ["Ge 2.458", "Ge 2.458", "Ge 2.458", "Ge 2.458"], "atoms_near_the_dopant_ang": ["Bi 0.000 0.000 0.000", "Ge -1.556 1.556 1.556", "Ge -1.556 -1.556 -1.556", "Ge 1.556 -1.556 1.556", "Ge 1.556 1.556 -1.556", "Ge -0.013 -2.872 2.872", "Ge -0.013 2.872 -2.872", "Ge -2.872 -0.014 2.872", "Ge 2.872 2.872 0.013", "Ge 2.872 0.014 2.872", "Ge -2.872 2.872 -0.013", "Ge 0.013 2.872 2.872", "Ge 0.014 -2.872 -2.872", "Ge 2.872 -0.014 -2.872", "Ge 2.872 -2.872 -0.013", "Ge -2.872 0.013 -2.872", "Ge -2.872 -2.872 0.014"]}, "lattice_strain": {"method": "r²SCAN in VASP 6.6.1 (our patched build): the doped cell's stress, less the undoped cell's and corrected for the plane waves' cutoff and the forces left on its atoms, over the host's stiffness. This is the strain that would free the cell, to first order, averaged over the dopant's orientations. It includes the free carriers' own effect. The bands below are at the undoped lattice, and the gap's further change is the undoped host's under this strain, in r²SCAN.", "known_error": "Against measured lattices, for 17 dopants in Si, Ge, diamond, GaAs, GaSb and two oxides, the median error in the strain over the dopants' density was 0.25 Å³, or 9%, with every sign right, which passed our check. In those oxides, Nb's in SrTiO₃ was 1% too large, and Sn's in In₂O₃ 37% too small. It has no layered host. ", "mean_linear_strain_percent": 0.959, "linear_strain_over_the_dopants'_density_ang3": 7.02, "gap's_further_change_eV": -0.097}, "bands": {"method": "Each method is a self-consistent run in VASP 6.6.1 (our patched build) on the structure above, with a Gaussian smearing of 0.08 eV and no spin–orbit coupling. Our own script unfolds its orbitals by projecting them on the host's Bloch states. A doped cell's band edge is where most of the weight of the host's edge state has gone, so the dopant's own states may lie in the gap beyond it. Where the dopant splits degenerate states, an edge or valley is the mean of those that fold onto one k-point of the cell. Changes are from the same cell with no dopant, and an edge's own shift is against the mean potential at the cores of the host's atoms beyond the dopant's neighbours. A share on an atom is that of the weight within all the atoms' spheres. Carriers count as free where over half of their orbital (or 35%, if that gives a whole number of them) lies on the host's few states nearest the edge, or nearly all on its nearest dozen, and the edge itself holds some. Two filled orbitals that share one such state evenly count as one. The plane waves reach 330 eV, with the PAW files Bi_d_GW and Ge_GW. The undoped host's Fermi surface for that many carriers comes from fine k-meshes of its primitive cell, in the same method, at 0 K, and gives the rigid bands' values. The unfolded band's shift and slope at 4 pairs of k-points then give the values with the dopant, and those with the same carriers in a uniform background in its place. Those points lie away from the array's Bragg planes, on HSE06's surface for the nearest of 0.5, 1, 2 or 3 carriers in the cell. An ordered array also slows an orbital just by mixing in the host's states that it folds nearby, as a random alloy wouldn't. So the slope is divided by that which the same mixture of up to 14 of the nearest would have in the rigid bands. The Fermi level and the edges keep the array's repulsion between those states, except among nearly level ones, whose mean is taken. The optical mass is ne²/ε₀ωp², with ωp unscreened, so a measured plasma edge lies lower by about √ε∞. It has no enhancement by phonons. None of these functionals has the carriers' dynamical screening, which narrows a real doped crystal's gap, and only the hybrid has part of their exchange. The absorption edge is the lowest vertical transition that the carriers don't block, whether or not it's allowed, with no excitons or band tails. The band that holds no carriers is taken to shift as its edge does. The array folds host states near the conduction edge onto each other, and the dopant's self-consistent potential mixes them. The scattering potential is the root-mean-square matrix element between those that first become nearly level, about 0.03 eV from the edge and 1.11 Å⁻¹ apart, times the cell's volume. Where a second band is nearly level at the same wavevector, the mean includes the element with it too, which may be zero by symmetry. In the Born approximation the rate of scattering between them goes as its square. It isn't a mobility, and says nothing of scattering between other states. It's left out where the dopant mixes them strongly with further levels.", "known_error": "The masses missed our check against measured plasma energies: for 10 pairs of host and dopant, HSE06's median error was 32%, and the meta-GGAs' 19 to 34%. In HSE06, Mo in In₂O₃ got no mass, and counts as a miss. P in Ge was within 1%, Sn in In₂O₃ about 10% too light, C in GaAs 45% too heavy, and Nb in SrTiO₃ 65% too light. Two labs' masses for Al in ZnO themselves differ by a factor of 1.8. The rise of the absorption edge, or of the Fermi level over the valence edge, missed our check: for 10 donors in oxides and GaN, HSE06's was always above the measured one, by a median of 0.24 eV, or 82%, and the meta-GGAs' by 0.23 to 0.29 eV. It had the right order in 39 of the 41 pairs of one lab's samples that differ by over 0.05 eV. The gap's narrowing by carriers missed our check: for Si in β-Ga₂O₃ and Zn in GaAs, HSE06 gave only about 12% of that inferred from measurements, and the meta-GGAs about 5%. In our tests on F in ZnO and Al in Si, a cutoff of 620 eV with finer grids moved the meta-GGAs' change of gap, Fermi level and mass by at most 1%. For Al in 54 atoms of Si, a finer k-mesh moved HSE06's by 3%, 1% and under 1%. The array's shape matters. For 147 dopants in two shapes of cell, scaled to one concentration, r²SCAN's change of gap differed by a median of 0.012 eV (28% of it), and for one in ten by over 0.04 eV, or more than its own size. Between two shapes of cell, for 120 donors and acceptors in r²SCAN, the dopant's effect on the Fermi level differed by a median of 0.006 eV (2% of its depth), and for one in ten by over 0.04 eV (9%). Its effect on the mass differed by under 4% of the mass for nine in ten. ", "HSE06, a screened hybrid": {"k_mesh": "2×2×2, shifted off Γ", "spin": "It was run without spin.", "outcome": "Each dopant gives 1 free electron to the host's conduction band, or 1.4×10²¹ cm⁻³.", "undoped_gap_eV": 0.733, "gap_change_eV": -0.073, "conduction_edge": {"shift_eV": -0.121, "weight_kept_percent": 96, "on_the_dopant_percent": 3.7, "split_between": [{"shift_eV": -0.329, "weight_percent": 23}, {"shift_eV": -0.054, "weight_percent": 73}]}, "valence_edge": {"shift_eV": -0.048, "weight_kept_percent": 98, "on_the_dopant_percent": 4.5}, "next_valleys": [{"band": "conduction", "at": "Γ", "from_the_edge_when_undoped_eV": -0.047, "change_eV": 0.015}, {"band": "conduction", "at": "0.81 of the way from Γ to X", "from_the_edge_when_undoped_eV": 0.323, "change_eV": -0.041}], "free_electrons": {"with_the_dopant": {"fermi_level_above_the_conduction_edge_eV": 0.479, "fermi_level_above_the_valence_edge_eV": 1.139, "absorption_edge's_rise_eV": 0.463, "optical_mass_in_electron_masses": 0.198, "unscreened_plasma_energy_eV": 3.08}, "undoped_in_a_uniform_background": {"gap_change_eV": -0.025, "fermi_level_above_the_conduction_edge_eV": 0.501, "absorption_edge's_rise_eV": 0.533, "optical_mass_in_electron_masses": 0.199, "unscreened_plasma_energy_eV": 3.08}, "undoped_with_rigid_bands": {"fermi_level_above_the_conduction_edge_eV": 0.52, "absorption_edge's_rise_eV": 0.576, "optical_mass_in_electron_masses": 0.201, "unscreened_plasma_energy_eV": 3.06, "states_at_the_fermi_level_per_eV_cm3": 7.2e+21}}, "band_at_the_fermi_surface": {"slope_over_the_undoped_band's": 1.01, "at_each_pair_of_k_points": [1.01, 1.01, 1.02, 1.01], "with_only_the_seven_nearest_put_down_to_the_array": 0.98, "with_the_array's_own_slowing": 0.92, "weight_kept_percent": 85, "on_the_dopant_percent": 8.6, "mostly_in_its_shell": "s", "on_the_replaced_atom_when_undoped_percent": 3.1}, "scattering_potential_for_electrons_eV_ang3": 50.0, "notes": ["The dopant's effect on the Fermi level's depth is uncertain, as another method's note shows.", "In this method the undoped conduction band has another state 0.03 eV further into the gap than the edge that is followed, and so a narrower gap than is given."]}, "r²SCAN, a meta-GGA": {"k_mesh": "6×6×6, shifted off Γ", "spin": "It was run without spin.", "outcome": "Each dopant gives 1 free electron to the host's conduction band, or 1.4×10²¹ cm⁻³.", "undoped_gap_eV": 0.448, "gap_change_eV": -0.056, "conduction_edge": {"shift_eV": -0.121, "weight_kept_percent": 96, "on_the_dopant_percent": 3.6, "split_between": [{"shift_eV": -0.312, "weight_percent": 23}, {"shift_eV": -0.06, "weight_percent": 73}]}, "valence_edge": {"shift_eV": -0.065, "weight_kept_percent": 98, "on_the_dopant_percent": 4.5}, "next_valleys": [{"band": "conduction", "at": "Γ", "from_the_edge_when_undoped_eV": -0.062, "change_eV": 0.017}, {"band": "conduction", "at": "0.81 of the way from Γ to X", "from_the_edge_when_undoped_eV": 0.346, "change_eV": -0.024}], "free_electrons": {"with_the_dopant": {"fermi_level_above_the_conduction_edge_eV": 0.499, "fermi_level_above_the_valence_edge_eV": 0.891, "absorption_edge's_rise_eV": 0.525, "optical_mass_in_electron_masses": 0.2, "unscreened_plasma_energy_eV": 3.07}, "undoped_in_a_uniform_background": {"gap_change_eV": -0.012, "fermi_level_above_the_conduction_edge_eV": 0.523, "absorption_edge's_rise_eV": 0.593, "optical_mass_in_electron_masses": 0.2, "unscreened_plasma_energy_eV": 3.07}, "undoped_with_rigid_bands": {"fermi_level_above_the_conduction_edge_eV": 0.53, "absorption_edge's_rise_eV": 0.612, "optical_mass_in_electron_masses": 0.201, "unscreened_plasma_energy_eV": 3.06, "states_at_the_fermi_level_per_eV_cm3": 7.2e+21}, "rigid_bands'_change_with_spin_orbit_coupling": {"fermi_level's_depth_eV": 0.0, "optical_mass_percent": 0}}, "band_at_the_fermi_surface": {"slope_over_the_undoped_band's": 1.01, "at_each_pair_of_k_points": [0.99, 1.0, 1.01, 1.01], "with_only_the_seven_nearest_put_down_to_the_array": 0.97, "with_the_array's_own_slowing": 0.92, "weight_kept_percent": 85, "on_the_dopant_percent": 8.3, "mostly_in_its_shell": "s", "on_the_replaced_atom_when_undoped_percent": 3.1}, "scattering_potential_for_electrons_eV_ang3": 46.0, "notes": ["The dopant's effect on the Fermi level's depth is uncertain, as another method's note shows.", "In this method the undoped conduction band has another state 0.06 eV further into the gap than the edge that is followed, and so a narrower gap than is given."]}, "TASK, a meta-GGA made for band gaps": {"k_mesh": "6×6×6, shifted off Γ", "spin": "It was run without spin.", "outcome": "Each dopant gives 1 free electron to the host's conduction band, or 1.4×10²¹ cm⁻³.", "undoped_gap_eV": 0.785, "gap_change_eV": -0.087, "conduction_edge": {"shift_eV": -0.15, "weight_kept_percent": 95, "on_the_dopant_percent": 3.7, "split_between": [{"shift_eV": -0.398, "weight_percent": 23}, {"shift_eV": -0.071, "weight_percent": 72}]}, "valence_edge": {"shift_eV": -0.063, "weight_kept_percent": 98, "on_the_dopant_percent": 4.5}, "next_valleys": [{"band": "conduction", "at": "Γ", "from_the_edge_when_undoped_eV": -0.077, "change_eV": 0.02}, {"band": "conduction", "at": "0.81 of the way from Γ to X", "from_the_edge_when_undoped_eV": 0.439, "change_eV": -0.053}], "free_electrons": {"with_the_dopant": {"fermi_level_above_the_conduction_edge_eV": 0.503, "fermi_level_above_the_valence_edge_eV": 1.201, "absorption_edge's_rise_eV": 0.526, "optical_mass_in_electron_masses": 0.194, "unscreened_plasma_energy_eV": 3.12}, "undoped_in_a_uniform_background": {"gap_change_eV": -0.023, "fermi_level_above_the_conduction_edge_eV": 0.553, "absorption_edge's_rise_eV": 0.64, "optical_mass_in_electron_masses": 0.192, "unscreened_plasma_energy_eV": 3.13}, "undoped_with_rigid_bands": {"fermi_level_above_the_conduction_edge_eV": 0.564, "absorption_edge's_rise_eV": 0.675, "optical_mass_in_electron_masses": 0.193, "unscreened_plasma_energy_eV": 3.12, "states_at_the_fermi_level_per_eV_cm3": 6.5e+21}}, "band_at_the_fermi_surface": {"slope_over_the_undoped_band's": 1.0, "at_each_pair_of_k_points": [0.97, 0.99, 1.0, 1.0], "with_only_the_seven_nearest_put_down_to_the_array": 0.94, "with_the_array's_own_slowing": 0.85, "weight_kept_percent": 73, "on_the_dopant_percent": 10.0, "mostly_in_its_shell": "s", "on_the_replaced_atom_when_undoped_percent": 3.1}, "scattering_potential_for_electrons_eV_ang3": 59.0, "notes": ["The dopant's effect on the Fermi level's depth is uncertain. Against the uniform background it's -0.05 eV by the sampled k-points, but -0.10 eV by the two cells' own k-meshes, of a depth of 0.50 eV.", "In this method the undoped conduction band has another state 0.08 eV further into the gap than the edge that is followed, and so a narrower gap than is given."]}, "LAK, a meta-GGA made for gaps and bonding": {"k_mesh": "6×6×6, shifted off Γ", "spin": "It was run without spin.", "outcome": "Each dopant gives 1 free electron to the host's conduction band, or 1.4×10²¹ cm⁻³.", "undoped_gap_eV": 0.754, "gap_change_eV": -0.081, "conduction_edge": {"shift_eV": -0.135, "weight_kept_percent": 96, "on_the_dopant_percent": 3.8, "split_between": [{"shift_eV": -0.365, "weight_percent": 23}, {"shift_eV": -0.062, "weight_percent": 72}]}, "valence_edge": {"shift_eV": -0.054, "weight_kept_percent": 98, "on_the_dopant_percent": 4.6}, "next_valleys": [{"band": "conduction", "at": "Γ", "from_the_edge_when_undoped_eV": 0.032, "change_eV": -0.024}, {"band": "conduction", "at": "0.81 of the way from Γ to X", "from_the_edge_when_undoped_eV": 0.301, "change_eV": -0.019}], "free_electrons": {"with_the_dopant": {"fermi_level_above_the_conduction_edge_eV": 0.449, "fermi_level_above_the_valence_edge_eV": 1.123, "absorption_edge's_rise_eV": 0.355, "optical_mass_in_electron_masses": 0.213, "unscreened_plasma_energy_eV": 2.97}, "undoped_in_a_uniform_background": {"gap_change_eV": -0.013, "fermi_level_above_the_conduction_edge_eV": 0.483, "absorption_edge's_rise_eV": 0.457, "optical_mass_in_electron_masses": 0.213, "unscreened_plasma_energy_eV": 2.98}, "undoped_with_rigid_bands": {"fermi_level_above_the_conduction_edge_eV": 0.487, "absorption_edge's_rise_eV": 0.473, "optical_mass_in_electron_masses": 0.213, "unscreened_plasma_energy_eV": 2.97, "states_at_the_fermi_level_per_eV_cm3": 7.5e+21}}, "band_at_the_fermi_surface": {"slope_over_the_undoped_band's": 1.0, "at_each_pair_of_k_points": [0.98, 1.0, 1.01, 1.0], "with_only_the_seven_nearest_put_down_to_the_array": 0.95, "with_the_array's_own_slowing": 0.86, "weight_kept_percent": 78, "on_the_dopant_percent": 9.8, "mostly_in_its_shell": "s", "on_the_replaced_atom_when_undoped_percent": 3.1}, "scattering_potential_for_electrons_eV_ang3": 55.0, "notes": ["The dopant's effect on the Fermi level's depth is uncertain. Against the uniform background it's -0.03 eV by the sampled k-points, but -0.07 eV by the two cells' own k-meshes, of a depth of 0.45 eV."]}, "agreement": "The methods agree on the number of free carriers. At the undoped lattice the gap narrows in HSE06, r²SCAN, TASK and LAK. Against the rigid bands', the optical mass changes by no more than 8% in HSE06, r²SCAN, TASK and LAK."}, "run_times": ["PBEsol relaxation of a doped cell in VASP, 6 runs (64 atoms): 152 to 335 s each on 8 vCPUs (AMD EPYC, Intel Xeon).", "r²SCAN relaxation of a doped cell in VASP (64 atoms): 499 s on 16 vCPUs (AMD EPYC).", "r²SCAN relaxation of a doped cell in VASP (64 atoms): 1,067 s on 32 vCPUs (Intel Xeon).", "r²SCAN relaxation of a doped cell in VASP (32 atoms): 238 s on 8 vCPUs (AMD EPYC).", "r²SCAN bands of the doped cell in VASP (32 atoms): 313 s on 16 vCPUs (AMD EPYC).", "r²SCAN stress of the doped cell in VASP (32 atoms): 501 s on 8 vCPUs (AMD EPYC).", "r²SCAN stress of the undoped cell in VASP (32 atoms): 370 s on 8 vCPUs (AMD EPYC).", "r²SCAN bands of the undoped cell in VASP (32 atoms): 237 s on 16 vCPUs (AMD EPYC).", "r²SCAN bands of the undoped cell with carriers in a uniform background in VASP (32 atoms): 224 s on 16 vCPUs (AMD EPYC).", "TASK bands of the doped cell in VASP (32 atoms): 242 s on 16 vCPUs (AMD EPYC).", "TASK bands of the undoped cell in VASP (32 atoms): 275 s on 16 vCPUs (Intel Xeon).", "TASK bands of the undoped cell with carriers in a uniform background in VASP (32 atoms): 312 s on 16 vCPUs (AMD EPYC).", "LAK bands of the doped cell in VASP (32 atoms): 416 s on 16 vCPUs (Intel Xeon).", "LAK bands of the undoped cell in VASP (32 atoms): 324 s on 16 vCPUs (AMD EPYC).", "LAK bands of the undoped cell with carriers in a uniform background in VASP (32 atoms): 431 s on 16 vCPUs (AMD EPYC).", "HSE06 bands of the doped cell in VASP (32 atoms): 911 s on 16 vCPUs (AMD EPYC).", "HSE06 bands of the undoped cell in VASP (32 atoms): 682 s on 16 vCPUs (Intel Xeon).", "HSE06 bands of the undoped cell with carriers in a uniform background in VASP (32 atoms): 651 s on 16 vCPUs (AMD EPYC)."]}